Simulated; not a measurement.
{"series": "Ions by the loss of X from MgMeX, in the gas", "what_changes": "the ligand X", "about": "These values are gathered from the members' own records, and the series may have further members that aren't given here. A pair of members is compared in the methods that have both. The methods disagree on it if two put it in opposite orders, each by more than any stated margin, and it's otherwise too close to tell if one is within that margin. Signs are counted likewise. A percentage is null where the mean size is within the margin. Agreement between methods doesn't show that they're right.", "quantities": [{"quantity": "the threshold at 0 K of dissociative attachment, with the electron on what is lost, in eV", "methods_and_checks": ["A threshold is the least energy that an electron has to bring for the parts at rest, with no barrier or resonance calculated, and a negative one means that the step gives out energy. Single points in PySCF, in a triple-zeta basis with diffuse functions (quadruple zeta for CCSD(T)), on ωB97X-D3(BJ) structures, with a shared spin–orbit shift and, unless the value is vertical, zero-point energy. A member may never have been made. Each ion has the lowest form that any start reached. Other isomers weren't searched for, and may lie lower. Thresholds of attachment aren't checked against measurements."], "members": [{"member": "e⁻ + MgMe2 → MgMe + CH3⁻ (X = Me)", "ωB97M-V": 2.76, "PBE0-D3(BJ)": 2.63, "r²SCAN-D4": 2.57, "B2GP-PLYP-D3(BJ)": 2.69, "CCSD(T)": 2.7}, {"member": "e⁻ + MgMeCl → MgMe + Cl⁻ (X = Cl)", "ωB97M-V": 1.38, "PBE0-D3(BJ)": 1.24, "r²SCAN-D4": 1.27, "B2GP-PLYP-D3(BJ)": 1.33, "CCSD(T)": 1.4}, {"member": "e⁻ + MgMe(NH2) → MgMe + NH2⁻ (X = NH2, amido)", "ωB97M-V": 3.0, "PBE0-D3(BJ)": 2.85, "r²SCAN-D4": 2.83, "B2GP-PLYP-D3(BJ)": 2.92, "CCSD(T)": 2.94}, {"member": "e⁻ + MgMe(OH) → MgMe + OH⁻ (X = OH, hydroxo)", "ωB97M-V": 3.07, "PBE0-D3(BJ)": 2.9, "r²SCAN-D4": 2.93, "B2GP-PLYP-D3(BJ)": 2.98, "CCSD(T)": 3.06}], "agreement": {"margin": 0.05, "all methods": {"on_each_member's_sign": {"agree": 4, "disagree": 0}, "on_each_pair's_order": {"agree": 5, "disagree": 0, "too_close_to_tell": 1}}, "PBE0-D3(BJ) against ωB97M-V": {"on_each_member's_sign": {"agree": 4, "disagree": 0}, "on_each_pair's_order": {"agree": 5, "disagree": 0, "too_close_to_tell": 1}, "mean_difference": -0.147, "mean_absolute_difference_as_percent_of_the_mean_size": 5.8, "mean_absolute_difference_in_changes_between_members_as_percent_of_their_mean_size": 2.4}, "r²SCAN-D4 against ωB97M-V": {"on_each_member's_sign": {"agree": 4, "disagree": 0}, "on_each_pair's_order": {"agree": 6, "disagree": 0}, "mean_difference": -0.152, "mean_absolute_difference_as_percent_of_the_mean_size": 6.0, "mean_absolute_difference_in_changes_between_members_as_percent_of_their_mean_size": 5.1}, "B2GP-PLYP-D3(BJ) against ωB97M-V": {"on_each_member's_sign": {"agree": 4, "disagree": 0}, "on_each_pair's_order": {"agree": 6, "disagree": 0}, "mean_difference": -0.0725, "mean_absolute_difference_as_percent_of_the_mean_size": 2.8, "mean_absolute_difference_in_changes_between_members_as_percent_of_their_mean_size": 2.4}, "CCSD(T) against ωB97M-V": {"on_each_member's_sign": {"agree": 4, "disagree": 0}, "on_each_pair's_order": {"agree": 6, "disagree": 0}, "mean_difference": -0.0275, "mean_absolute_difference_as_percent_of_the_mean_size": 1.5, "mean_absolute_difference_in_changes_between_members_as_percent_of_their_mean_size": 5.5}}}, {"quantity": "the threshold at 0 K of dissociative ionisation, in eV", "methods_and_checks": ["A threshold is the least energy that an electron has to bring for the parts at rest, with no barrier or resonance calculated, and a negative one means that the step gives out energy. Single points in PySCF, in a triple-zeta basis with diffuse functions (quadruple zeta for CCSD(T)), on ωB97X-D3(BJ) structures, with a shared spin–orbit shift and, unless the value is vertical, zero-point energy. A member may never have been made. Each ion has the lowest form that any start reached. Other isomers weren't searched for, and may lie lower. The check that follows covers only the members that are marked as within it. On 16 measured thresholds of dissociative ionisation (of halomethanes, three hydrides and three carbonyls), ωB97M-V is off by a mean of 0.25 eV (2.1%), which passes the limit of 3% that was set beforehand, as do its trends."], "members": [{"member": "e⁻ + MgMe2 → MgMe⁺ + CH3 + 2 e⁻ (X = Me)", "ωB97M-V": 9.34, "PBE0-D3(BJ)": 9.26, "r²SCAN-D4": 9.17, "B2GP-PLYP-D3(BJ)": 9.23, "CCSD(T)": 9.33}, {"member": "e⁻ + MgMeCl → MgMe⁺ + Cl + 2 e⁻ (X = Cl)", "ωB97M-V": 11.5, "PBE0-D3(BJ)": 11.46, "r²SCAN-D4": 11.57, "B2GP-PLYP-D3(BJ)": 11.43, "CCSD(T)": 11.5}, {"member": "e⁻ + MgMe(NH2) → MgMe⁺ + NH2 + 2 e⁻ (X = NH2, amido)", "ωB97M-V": 10.2, "PBE0-D3(BJ)": 10.09, "r²SCAN-D4": 10.09, "B2GP-PLYP-D3(BJ)": 10.16, "CCSD(T)": 10.24}, {"member": "e⁻ + MgMe(OH) → MgMe⁺ + OH + 2 e⁻ (X = OH, hydroxo)", "ωB97M-V": 11.3, "PBE0-D3(BJ)": 11.18, "r²SCAN-D4": 11.27, "B2GP-PLYP-D3(BJ)": 11.31, "CCSD(T)": 11.42}], "agreement": {"margin": 0.05, "all methods": {"on_each_member's_sign": {"agree": 4, "disagree": 0}, "on_each_pair's_order": {"agree": 6, "disagree": 0}}, "PBE0-D3(BJ) against ωB97M-V": {"on_each_member's_sign": {"agree": 4, "disagree": 0}, "on_each_pair's_order": {"agree": 6, "disagree": 0}, "mean_difference": -0.0875, "mean_absolute_difference_as_percent_of_the_mean_size": 0.8, "mean_absolute_difference_in_changes_between_members_as_percent_of_their_mean_size": 3.6}, "r²SCAN-D4 against ωB97M-V": {"on_each_member's_sign": {"agree": 4, "disagree": 0}, "on_each_pair's_order": {"agree": 6, "disagree": 0}, "mean_difference": -0.06, "mean_absolute_difference_as_percent_of_the_mean_size": 0.9, "mean_absolute_difference_in_changes_between_members_as_percent_of_their_mean_size": 10.6}, "B2GP-PLYP-D3(BJ) against ωB97M-V": {"on_each_member's_sign": {"agree": 4, "disagree": 0}, "on_each_pair's_order": {"agree": 6, "disagree": 0}, "mean_difference": -0.0525, "mean_absolute_difference_as_percent_of_the_mean_size": 0.5, "mean_absolute_difference_in_changes_between_members_as_percent_of_their_mean_size": 5.1}, "CCSD(T) against ωB97M-V": {"on_each_member's_sign": {"agree": 4, "disagree": 0}, "on_each_pair's_order": {"agree": 6, "disagree": 0}, "mean_difference": 0.0375, "mean_absolute_difference_as_percent_of_the_mean_size": 0.4, "mean_absolute_difference_in_changes_between_members_as_percent_of_their_mean_size": 5.7}}}, {"quantity": "the threshold at 0 K of dissociative attachment, with the electron on what remains, in eV", "methods_and_checks": ["A threshold is the least energy that an electron has to bring for the parts at rest, with no barrier or resonance calculated, and a negative one means that the step gives out energy. Single points in PySCF, in a triple-zeta basis with diffuse functions (quadruple zeta for CCSD(T)), on ωB97X-D3(BJ) structures, with a shared spin–orbit shift and, unless the value is vertical, zero-point energy. A member may never have been made. Each ion has the lowest form that any start reached. Other isomers weren't searched for, and may lie lower. Thresholds of attachment aren't checked against measurements."], "members": [{"member": "e⁻ + MgMe2 → MgMe⁻ + CH3 (X = Me)", "ωB97M-V": 1.94, "PBE0-D3(BJ)": 1.75, "r²SCAN-D4": 1.7, "B2GP-PLYP-D3(BJ)": 1.85, "CCSD(T)": 1.81}, {"member": "e⁻ + MgMeCl → MgMe⁻ + Cl (X = Cl)", "ωB97M-V": 4.1, "PBE0-D3(BJ)": 3.95, "r²SCAN-D4": 4.1, "B2GP-PLYP-D3(BJ)": 4.06, "CCSD(T)": 3.99}, {"member": "e⁻ + MgMe(NH2) → MgMe⁻ + NH2 (X = NH2, amido)", "ωB97M-V": 2.8, "PBE0-D3(BJ)": 2.58, "r²SCAN-D4": 2.62, "B2GP-PLYP-D3(BJ)": 2.78, "CCSD(T)": 2.73}, {"member": "e⁻ + MgMe(OH) → MgMe⁻ + OH (X = OH, hydroxo)", "ωB97M-V": 3.91, "PBE0-D3(BJ)": 3.67, "r²SCAN-D4": 3.8, "B2GP-PLYP-D3(BJ)": 3.93, "CCSD(T)": 3.9}], "agreement": {"margin": 0.05, "all methods": {"on_each_member's_sign": {"agree": 4, "disagree": 0}, "on_each_pair's_order": {"agree": 6, "disagree": 0}}, "PBE0-D3(BJ) against ωB97M-V": {"on_each_member's_sign": {"agree": 4, "disagree": 0}, "on_each_pair's_order": {"agree": 6, "disagree": 0}, "mean_difference": -0.2, "mean_absolute_difference_as_percent_of_the_mean_size": 6.3, "mean_absolute_difference_in_changes_between_members_as_percent_of_their_mean_size": 4.0}, "r²SCAN-D4 against ωB97M-V": {"on_each_member's_sign": {"agree": 4, "disagree": 0}, "on_each_pair's_order": {"agree": 6, "disagree": 0}, "mean_difference": -0.133, "mean_absolute_difference_as_percent_of_the_mean_size": 4.2, "mean_absolute_difference_in_changes_between_members_as_percent_of_their_mean_size": 10.4}, "B2GP-PLYP-D3(BJ) against ωB97M-V": {"on_each_member's_sign": {"agree": 4, "disagree": 0}, "on_each_pair's_order": {"agree": 6, "disagree": 0}, "mean_difference": -0.0325, "mean_absolute_difference_as_percent_of_the_mean_size": 1.3, "mean_absolute_difference_in_changes_between_members_as_percent_of_their_mean_size": 4.6}, "CCSD(T) against ωB97M-V": {"on_each_member's_sign": {"agree": 4, "disagree": 0}, "on_each_pair's_order": {"agree": 6, "disagree": 0}, "mean_difference": -0.08, "mean_absolute_difference_as_percent_of_the_mean_size": 2.5, "mean_absolute_difference_in_changes_between_members_as_percent_of_their_mean_size": 5.3}}}]}